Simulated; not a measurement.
{"formula": "Co9S8", "space_group": "Fm-3m", "property": "magnetic moments under pressure", "method": {"name": "r²SCAN, from cells of slightly less and more volume with the shape and atoms relaxed, at 0 K", "program": "dft", "known_error": "In our tests of r²SCAN on three strongly magnetic metals, the net moment's fall with pressure was within 12% of the measured one in two of them, but three times too small in YFe₂, and in 29 crystals whose d ln m/d ln V was 1 or more, another meta-GGA found no magnetic order in half, and typically differed by a factor of two in the rest."}, "notes": ["The remaining notes are on the crystal's structure and ground state.", "r²SCAN puts the magnetic metals Cr, Fe and Co too low in energy beside many of their compounds, so this crystal's energy above the hull may be too high."], "caution": "The crystal's structure or ground state is in some doubt; see the notes after the results.", "structure": {"cell": {"a": 9.724}, "sites": [["Co", "4a", 0, 0, 0], ["Co", "32f", 0.3738, 0.3738, 0.3738], ["S", "8c", 0.25, 0.25, 0.25], ["S", "24e", 0.2387, 0, 0]], "relaxed_in": "r²SCAN", "starting_structure": "a measured one from the Crystallography Open Database"}, "values": {"log_moment_slope_with_log_volume": null, "hydrostatic_bulk_modulus_GPa": 114}, "ground_state": {"method": "r²SCAN", "program": "dft", "energy_above_hull_meV_per_atom": 50, "magnetic_order": "antiferromagnetic", "kind_of_order_is_decided_in_this_method": false}, "notes_on_the_results": {"notes": ["With 2% less and more volume (steps of 0.02 in ln V), and the shape and atoms relaxed, in the same magnetic order, the pressure changes by +2.52 and −2.03 GPa, which is a bulk modulus of 114 GPa.", "The moments are lost when squeezed, so no slope is given. From the squeezed cell to the stretched one, the integral of the spin density's size is 0.000, 0.161 and 0.260 μB per atom.", "The remaining notes are on the crystal's structure and ground state.", "Its volume ends 6% smaller than in the measured structure from which it began, which is beyond the usual error.", "An atom of Co has a shortest bond of 2.32 Å, against 2.48 in the starting structure. So it may have ended in a lower spin state than the real crystal's, and then the structure, moments and gap aren't the real one's.", "Learned potentials relaxed some other structures of this formula and put them higher, and DFT didn't calculate them, so one may still be lower.", "The magnetic order is undecided, since the lowest states are too close to rank with confidence. DFT often gives a metal weak moments that the real one lacks, so this one's may not be real."]}, "run_times": {"this_property": ["r²SCAN relaxation in a fixed cell, 6 runs (17 atoms, 7×7×7 k-mesh, spin-polarised): from 22 s (1 step) to 80 s (3 steps) on 16 vCPUs (AMD EPYC), summing to 5.9 min."]}}